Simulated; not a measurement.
{"material": "amorphous Ge₂₉Se₇₁", "nominal_atomic_percent": {"Ge": 29.0, "Se": 71.0}, "how_its_cells_were_made": "A learned potential (a NEP) cooled 6 melts of about 100 atoms (starting temperature 1200 K) at 0.7 K/ps, under 0.3 GPa, and another, PET-MAD, annealed them. VASP, in r²SCAN+rVV10 without spin, then relaxed each glass's atoms and volume at 0 K. The melts were cooled under a load, which was chosen to bring six trial glasses near their measured densities. So fast a quench leaves more disorder than a real glass has, and the composition may really crystallise or unmix.", "cell": "Number 2 of 6. One cell's values scatter about the glass's.", "atoms_in_the_cell": {"Ge": 29, "Se": 71}, "structure": {"method": "A learned potential's quench, last relaxed in r²SCAN+rVV10 by our DFT code.", "cubic_cell_side_angstrom": 14.679, "positions_angstrom": {"Ge": [[0.21, 14.65, 8.27], [3.26, 9.12, 10.6], [5.0, 14.62, 4.28], [9.51, 7.64, 1.12], [2.03, 13.48, 2.48], [4.82, 2.1, 12.17], [12.86, 5.02, 13.72], [8.79, 7.6, 7.18], [3.24, 5.6, 6.07], [1.77, 5.71, 0.03], [11.68, 4.8, 10.93], [10.94, 13.64, 0.4], [2.59, 0.56, 10.67], [5.69, 7.99, 5.05], [8.59, 11.5, 13.29], [9.73, 1.11, 6.09], [1.08, 3.15, 6.65], [11.53, 9.93, 7.22], [4.31, 11.13, 3.9], [11.78, 10.21, 0.1], [1.31, 4.37, 3.25], [7.64, 8.11, 14.23], [8.68, 6.79, 3.87], [0.51, 8.62, 9.27], [6.2, 9.73, 11.39], [12.08, 12.97, 7.05], [14.37, 12.71, 0.03], [5.4, 5.06, 13.62], [9.39, 4.01, 8.06]], "Se": [[2.5, 14.13, 8.57], [5.09, 9.08, 3.03], [7.88, 5.86, 8.47], [1.0, 5.49, 6.87], [0.08, 2.75, 4.49], [6.12, 12.25, 6.77], [14.35, 13.7, 2.19], [3.35, 2.36, 6.95], [10.97, 11.54, 5.53], [12.42, 4.17, 1.23], [12.99, 8.23, 6.32], [7.98, 2.35, 7.14], [2.64, 0.28, 4.22], [5.14, 2.84, 14.43], [10.94, 11.68, 1.75], [1.91, 12.57, 13.86], [12.52, 11.39, 8.79], [13.19, 3.36, 12.08], [3.7, 7.88, 6.32], [10.05, 3.25, 10.22], [10.56, 10.31, 12.74], [14.41, 2.3, 8.39], [11.04, 6.23, 12.72], [1.45, 10.6, 10.2], [7.32, 9.22, 6.24], [14.56, 6.66, 13.64], [3.26, 5.76, 12.87], [2.28, 7.26, 1.76], [6.01, 6.69, 0.6], [11.82, 8.01, 0.96], [5.6, 14.52, 6.6], [12.5, 6.14, 9.09], [11.0, 2.79, 4.96], [0.41, 0.59, 11.6], [6.71, 5.0, 11.6], [7.44, 11.74, 11.23], [4.24, 9.65, 12.72], [4.48, 4.31, 7.6], [4.5, 14.45, 11.88], [13.05, 8.15, 10.22], [3.57, 4.59, 3.95], [0.45, 6.6, 3.05], [14.12, 10.36, 14.55], [2.17, 11.17, 2.92], [13.22, 1.97, 1.23], [8.85, 13.77, 13.95], [8.68, 8.94, 2.94], [8.07, 1.11, 2.87], [0.37, 9.13, 6.93], [1.56, 3.54, 1.02], [9.84, 9.11, 8.64], [11.27, 0.78, 1.94], [12.63, 13.73, 13.44], [14.2, 13.69, 6.21], [10.74, 0.02, 7.95], [2.21, 7.09, 9.91], [5.97, 1.97, 3.55], [10.29, 6.7, 5.6], [4.06, 11.26, 6.27], [3.0, 14.21, 0.44], [6.6, 5.88, 4.58], [11.53, 3.75, 7.0], [8.83, 14.27, 4.5], [7.68, 7.9, 11.87], [7.13, 10.38, 0.14], [9.43, 5.46, 2.09], [5.81, 12.77, 3.06], [13.89, 13.76, 10.26], [5.25, 9.32, 9.28], [2.89, 2.89, 11.02], [6.86, 2.66, 11.16]]}}, "density": {"method": "The volume that VASP's r²SCAN+rVV10 gave after the learned potential's quench.", "known_error": "It was about 4% under the measured density in 32 chalcogenide glasses and films.", "g_per_cm3": 4.05}, "thermal_conductivity": {"method": "Calculated by the harmonic theory of Allen and Feldman, in r²SCAN+rVV10 without spin, by our plane-wave PAW DFT code. That relaxed the cell's atoms again at its volume, to 0.003 eV/Å, and found its force constants by perturbation theory, at 300 eV and Γ. They were interpolated to 4×4×4 wavevectors, with the long-ranged forces of the Born charges. A mode's diffusivity sums its couplings to the others by the heat flux, and we gave that sum's delta function a Gaussian's standard deviation of 0.41 meV, which is four spacings of the lower half of the modes. The modes have Bose–Einstein statistics, and the structure is frozen at every temperature. Anharmonicity, the long free paths of sound waves, any electrons' heat and a film's interfaces are left out.", "known_error": "It usually reads low, and it failed its check on changes. For about 35 chalcogenide glasses and films at room temperature, it gave a median of about 0.75 of the measured value, and 0.6 to 1.15 for eight in ten. Most bulk selenides read about 0.7, as did Ge₂Sb₂Te₅, the best-measured film, while one laboratory's films and two Te-rich glasses mostly read high. It followed the changes among bulk Ge–Ga–Se glasses, but among like tellurides it did worse than assuming none. Other temperatures are unchecked, and many such glasses soften or crystallise below 600 K.", "at_300_k_w_per_m_k": 0.154, "along_x_y_and_z_at_300_k_w_per_m_k": [0.2, 0.141, 0.121], "by_temperature_w_per_m_k": {"100 K": 0.134, "150 K": 0.145, "200 K": 0.15, "250 K": 0.152, "300 K": 0.154, "400 K": 0.156, "500 K": 0.156, "600 K": 0.157}}, "dielectric_response": {"method": "Perturbation theory in r²SCAN+rVV10 by our DFT code, on one shifted k-point, with the ions' part from the harmonic modes at Γ. One soft mode can dominate that part in a cell.", "known_error": "These weren't checked against measurements, and defect levels in a quenched cell's gap can inflate them. In 99 chalcogenide cells the electronic constant was a median 6% above that of a method in VASP, and the static one 9%.", "electronic_dielectric_constant": 5.76, "static_dielectric_constant": 7.34, "mean_born_charges_e": {"Ge": 2.28, "Se": -0.93}}, "run_times": ["r²SCAN+rVV10 relaxation, perturbation theory with a field and Allen–Feldman sums in our DFT code (100 atoms): 1,292 s on 16 vCPUs (AMD EPYC)."]}